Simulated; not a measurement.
{"kind": "the pinning of a ferroelectric domain wall by a point defect", "material": "LiNbO₃", "phase": "the lithium niobate structure (R3c, on hexagonal axes), whose non-polar parent is R-3c", "condition": "on its own relaxed lattice", "wall": "180° wall on (11-20), the Y wall", "defect": "N in place of O, with a charge of −1", "site": "at (0.25, 0.625, 0.875) of the non-polar parent's rhombohedral cell", "method": "Plane-wave PAW DFT at 0 K, with no applied field and no zero-point energy, in our DFT code, whose builds are named with the runs below. The main method is r²SCAN+rVV10, on whose forces the structures were relaxed. The periodic cell has 220 sites and two walls, and is 28 Å long. Its vectors are held at the clean cell's, midway through a step. The defect repeats every 8.9 Å along the wall, one to 82 Å², and every energy is for that area. A uniform background balances its charge, with no correction. Its images make a charged sheet, whose field can attract a wall that is more polarisable than a domain. One wall was put at 4 places, 2.6 Å apart. At each, the defect began on its own site, wherever the switching had carried that, and its diffusion wasn't searched. Deep in a domain the defect lies 8.0 Å or more from either wall. Each time DFT relaxed it, the learned potential PET-MAD then relaxed 11 shaken copies, and DFT tried the lowest other forms that it found, and those from the wall's other places, if any. A wall's stated distance leaves out any slide or lean of under a fifth of a step. At its lowest place, the host's moves and any empty site count from a clean cell whose wall lies only about there, which can shift them by 0.1 Å or more. A climbing elastic band joins each place to the next. It began on the clean wall's path, and on another too where PET-MAD found a lower one from other orders of the moving rows. The values in r²SCAN, PBEsol, LDA and HSE06 are single points on the main method's structures, stretched to each one's own lattice, which tend to agree better than separate relaxations would. A step has separate humps for Li's and Nb's crossings, and the LDA's higher one can differ from the main method's, so no barrier is given in the LDA, and its energies at the bands' tops may lie under its own tops. Our DFT code's energies are on a shifted 2×2×1 k-mesh, at a cutoff of 540 eV (510 in HSE06). Its search for lower electronic states was on for each of those points, which were closed shells, without spin.", "numerical_checks": "For 55 cases in AlN, GaN and ZnO, a cell of 1.5 or 2 times the area, with longer columns, changed 54 bindings by 0.012 eV on average (7% of their mean size, and 0.15 eV at most, though some under 0.04 eV rose by half or more), and one by 0.22 eV, or 46% (GaN's N vacancy with a charge of +3, which took another form in the wider cell). But the barrier through the defect, less the clean wall's, fell in 46 of the 47 that have one, on average by about 100% of its mean size, and in nine enough to change its sign. For three defects in PbTiO₃, at 2.25 times the area, those two changes were 27% and 87%. For six at HfO₂'s Pbca wall, at twice the area, they were 7% and 104%, and for a charged vacancy the second changed sign. At another of HfO₂'s (010) walls three bindings fell by 8 to 38%, most for a charged vacancy that had held the wall partway through a step. So barriers, and such bindings, hold only for the cell that is named. Other walls of fluorites, and the niobates, hadn't been compared so. In 16 cases VASP's bindings on the same structures differed by 4% on average. Three times as many shaken copies changed none of 15 defects in AlN, HfO₂ and PbTiO₃ by over 1 meV, but shakes can miss a lower form altogether. Only fluorites can have had such starts, and the method says if they did. ", "series": ["The 180° wall on (11-20), the Y wall, in LiNbO₃, on its own relaxed lattice, with a defect at (0.25, 0.625, 0.875) of the non-polar parent's rhombohedral cell, in a supercell of 220 sites, changing the defect"], "lab_check": "No measured barrier or binding energy was found, nor any directly measured wall energy, so those are unchecked. The main method met all three marks on walls' structure, which were set beforehand. Across LiNbO₃'s Y wall Nb's shift changes by 55.5 pm, against an imaged 55 (1% more), and goes from −90% to +90% in 4.8 Å, against 2.6 to 5.2 (arXiv:1807.06525). The Y wall is 11% lower than the X wall, and is the one that real domains favour (as quoted in arXiv:1611.02059).", "doubts": ["Some of these results are doubtful; see the notes after them."], "frame": "The wall lies in the xy plane, with the domain A above it and B below, and a step moves it upwards, so that B grows. From the non-polar parent, A's cations are shifted against its anions towards +x, and B's towards −x, and at a 90° wall both towards +z as well. A row is a line of atoms along x.", "meanings": "The binding energy is how far the lowest of the wall's places lies below the defect deep in the domain that it prefers. It's about zero or negative for a defect that repels the wall. The highest climb is the largest rise from any place to a later one as the wall passes, where steps beyond those calculated are taken to have the clean barrier.", "binding_energy_eV": {"r²SCAN+rVV10": 0.186, "r²SCAN": 0.185, "PBEsol": 0.147, "LDA": 0.141, "HSE06": 0.173}, "energy_deep_in_B_less_that_deep_in_A_eV": {"r²SCAN+rVV10": -0.033, "r²SCAN": -0.036, "PBEsol": -0.032, "LDA": -0.025, "HSE06": -0.037}, "clean_wall's_barrier_eV": {"r²SCAN+rVV10": 0.212, "r²SCAN": 0.214, "PBEsol": 0.172}, "barrier_of_the_step_through_the_defect_upwards_and_downwards_eV": {"r²SCAN+rVV10": [0.099, 0.221], "r²SCAN": [0.085, 0.204], "PBEsol": [0.077, 0.171], "HSE06": [0.069, 0.176]}, "highest_climb_to_pass_the_defect_upwards_and_downwards_eV": {"r²SCAN+rVV10": [0.399, 0.431], "r²SCAN": [0.398, 0.434], "PBEsol": [0.319, 0.351], "HSE06": [0.392, 0.429]}, "as_the_wall_passes": {"states": ["defect deep in A", "wall 4.8 Å below the defect", "top of band 1", "wall 2.3 Å below the defect", "top of band 2", "wall 0.3 Å above the defect", "top of band 3", "wall 2.9 Å above the defect", "defect deep in B"], "energies_eV": {"r²SCAN+rVV10": [0.0, -0.092, 0.147, -0.097, 0.002, -0.219, 0.039, -0.163, -0.033], "r²SCAN": [0.0, -0.096, 0.141, -0.102, -0.017, -0.22, 0.033, -0.167, -0.036], "PBEsol": [0.0, -0.084, 0.116, -0.086, -0.009, -0.179, 0.039, -0.143, -0.032], "LDA": [0.0, -0.074, 0.113, -0.061, 0.03, -0.166, 0.04, -0.127, -0.025], "HSE06": [0.0, -0.096, 0.14, -0.102, -0.033, -0.21, 0.039, -0.167, -0.037]}}, "in_r²SCAN+rVV10": {"clean_wall_energy_mJ_per_m2": 174, "single_domain": {"lattice_Å": {"a": 5.117, "c": 13.838}, "change_of_polarisation_as_the_wall_passes_by_Berry_phases_µC_per_cm2": 165.4}, "deep_in_A": {"N in place of O": {"distances_to_the_nearest_counter_ions_Å": [1.84, 1.98, 2.07, 2.23, 3.3, 3.47], "Bader_charge": -1.47}, "furthest_move_of_a_host_atom": "Nb, by 0.10 Å"}, "deep_in_B": {"N in place of O": {"distances_to_the_nearest_counter_ions_Å": [1.85, 1.95, 2.09, 2.24, 3.3, 3.46], "Bader_charge": -1.47}, "furthest_move_of_a_host_atom": "Nb, by 0.14 Å"}, "at_the_lowest_of_the_wall's_places": {"N in place of O": {"distances_to_the_nearest_counter_ions_Å": [1.87, 1.88, 2.03, 3.32, 3.33, 3.36], "Bader_charge": -1.41}, "furthest_move_of_a_host_atom": "Nb, by 0.11 Å"}}, "from_the_last_filled_level_to_the_first_empty_one_on_the_k-mesh_deep_in_A_deep_in_B_and_at_the_lowest_place_eV": {"r²SCAN+rVV10": [2.93, 2.95, 2.96], "HSE06": [3.78, 3.8, 3.81], "with_the_walls_and_no_defect": {"r²SCAN+rVV10": 3.61, "HSE06": 4.6}}, "structure_in_r²SCAN+rVV10": {"about": "The atoms within 3.9 Å of the defect at the lowest of the wall's places, in Å from it.", "atoms": ["N 0.000 0.000 0.000", "Nb -1.011 0.130 1.568", "Nb 0.991 -1.329 -0.877", "Li -0.625 1.661 -0.989", "O -2.354 1.395 0.683", "O -0.132 1.659 2.328", "O 0.121 -1.190 -2.615", "O 2.320 -1.581 0.645", "O 2.426 0.036 -1.611", "O -2.230 0.293 -1.866", "O 0.079 -2.914 -0.286", "O -0.149 -1.235 2.656", "O -2.424 -1.343 1.006", "O 2.325 1.723 0.698", "O 0.104 1.526 -2.837", "O -0.017 3.240 0.062", "Li 2.886 0.061 1.649", "Li -2.889 -1.351 -0.957", "Li 0.553 -2.861 1.669", "Nb 1.234 3.042 1.602", "Nb -1.287 0.045 -3.476", "Nb 3.348 1.542 -0.950", "Li -1.728 3.005 1.675", "Li 1.700 0.035 -3.486"]}, "notes_on_the_results": {"doubts": ["By symmetry the defect's site is alike in both domains, so the 0.03 eV between them comes from the cell's size, the walls' potential or a missed form."]}, "run_times": ["r²SCAN+rVV10 relaxation of the unit cell in our DFT code, with starts or steps proposed by the learned potential PET-MAD, and its Berry phases (10 atoms): 77 s on 8 vCPUs (AMD EPYC).", "r²SCAN+rVV10 relaxations and elastic bands of a clean wall in our DFT code, with starts or steps proposed by the learned potential PET-MAD (110 atoms): 1,343 s on 8 vCPUs (AMD EPYC).", "r²SCAN+rVV10 single points in our DFT code, with a search for lower electronic states, 3 runs (110 to 220 atoms): 279 to 2,688 s each on 16 vCPUs (AMD EPYC, Intel Xeon).", "r²SCAN+rVV10 relaxations and elastic bands of the clean wall in the defect's cell, in our DFT code, with starts or steps proposed by the learned potential PET-MAD (220 atoms): 1,283 s on 32 vCPUs (AMD EPYC).", "r²SCAN+rVV10 relaxations of the defect with the wall at one place, in our DFT code, with starts or steps proposed by the learned potential PET-MAD, 6 runs (220 atoms): 237 to 556 s each on 16 vCPUs (AMD EPYC, Intel Xeon).", "r²SCAN+rVV10 relaxations in our DFT code, where the defect's forms at the wall's places differed, from each other's: 12 s on 16 vCPUs (Intel Xeon).", "r²SCAN+rVV10 elastic bands of one step of the wall, in our DFT code, with starts or steps proposed by the learned potential PET-MAD, 3 runs (220 atoms): 1,130 to 3,754 s each on 16 vCPUs (AMD EPYC, Intel Xeon).", "r²SCAN relaxation of the unit cell in our DFT code, with starts or steps proposed by the learned potential PET-MAD, and its Berry phases (10 atoms): 94 s on 8 vCPUs (AMD EPYC).", "r²SCAN single points in our DFT code, with a search for lower electronic states, 2 runs (220 atoms): 487 to 1,958 s each on 16 vCPUs (AMD EPYC, Intel Xeon).", "PBEsol relaxation of the unit cell in our DFT code, with starts or steps proposed by the learned potential PET-MAD, and its Berry phases (10 atoms): 50 s on 8 vCPUs (AMD EPYC).", "PBEsol single points in our DFT code, with a search for lower electronic states, 2 runs (220 atoms): 149 to 402 s each on 16 vCPUs (AMD EPYC, Intel Xeon).", "LDA relaxation of the unit cell in our DFT code, with starts or steps proposed by the learned potential PET-MAD, and its Berry phases (10 atoms): 43 s on 8 vCPUs (AMD EPYC).", "LDA single points in our DFT code, with a search for lower electronic states, 2 runs (220 atoms): 140 to 507 s each on 16 vCPUs (AMD EPYC, Intel Xeon).", "HSE06 relaxation of the unit cell in our DFT code, with starts or steps proposed by the learned potential PET-MAD (10 atoms): 138 s on 8 vCPUs (AMD EPYC).", "HSE06 single points in our DFT code, with a search for lower electronic states (220 atoms): 99 s on one H200.", "HSE06 single points in our DFT code, with a search for lower electronic states (220 atoms): 163 s on one H100."]}